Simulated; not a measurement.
{"material": "amorphous Ta₀.₈Hf₀.₂O₂.₀₆N₀.₂₃ on GaN", "family": "amorphous insulators on GaN and silicon carbide", "design": {"channel": "GaN", "host": "Ta", "guest": "Hf", "share": 0.2, "nitrogen": 0.1}, "what": "one cell of amorphous Ta₀.₈Hf₀.₂O₂.₀₆N₀.₂₃", "formula": "Hf6Ta24N6O63", "method": "Quenched from the melt with the learned potential PET-MAD, which also gave the vibrations, and relaxed with its cell in r²SCAN (our DFT code). The gap with vibrations is from one snapshot, so its difference from the gap at rest is noisy. A gap is at Γ. It passes over one filled level for every 20 anions, and up to as many empty ones that are spread over fewer than ten atoms. The optical permittivity is from r²SCAN in VASP.", "check_against_measurements": {"summary": "Barriers for holes were compared with 18 photoemission values from three groups, mostly of simple oxides on GaN. A change of insulator within one group's values was 0.63 eV off, against 1.03 eV for predicting no change, but among the metal oxides alone it was hardly better than predicting no change. Barriers for electrons failed the same check (1.6 eV off, no better than no change), and oxynitrides, the interface's own dipole and the other properties are unchecked.", "properties": {"barrier for holes": {"bar": "missed, with an error in a change of 0.63 eV, where 0.5 was allowed and predicting no change gives 1.03", "least_change_taken_as_resolved": "0.65 eV"}}, "failed": {"barrier for electrons": "an error in a change of 1.63 eV, against a bar of 0.50 and 1.60 for predicting no change"}}, "known_limit": "Against 12 measured cases on GaN and SiC, ten of this method's conduction edges were within about 0.8 eV, as often high as low. MgO's was about 3 eV too low, and that of an oxide of Al and Ti 1.5 eV too high. So a change in the barrier for electrons between insulators was no better than predicting none.", "caveats": ["By our own rule, a cell is partly crystallised if its cations' strongest Bragg peak is over half a perfect crystal's. Glassy ones have 0.15 to 0.4 of it, and some lie between.", "The hybrid's gaps of these glasses can miss those of real films by about 2 eV either way. Silica's is 9.9 eV against a measured 8.9 (Afanas'ev and Stesmans, 2000), and MgO's barriers on GaN are 2.3 eV for holes and 0.1 for electrons, against a measured 1.2 and 2.8 (Supardan and colleagues, 2019)."], "quench_ps": 13.8, "partly_crystallised": false, "density_g_cm3": 7.213, "optical_permittivity_zz": 4.09, "gap_ev": {"r2scan": 3.564, "hse06": 4.489, "dielectric_dependent_pbe0": 5.202, "dielectric_dependent_pbe0_with_vibrations": 4.964}, "cations": {"Hf": {"anions_around": 6.667, "median_bond_angstrom": 2.135}, "Ta": {"anions_around": 5.708, "median_bond_angstrom": 1.979}}, "largest_force_left_ev_angstrom": 0.031, "structure_from_learned_potential": {"lattice_angstrom": [[11.438, 0.0, 0.0], [0.0, 11.438, 0.0], [0.0, 0.0, 11.438]], "sites_fractional": [["O", 0.8907, 0.42, 0.4445], ["O", 0.5111, 0.7825, 0.0305], ["O", 0.3929, 0.34, 0.9606], ["Hf", 0.9224, 0.8629, 0.0486], ["Hf", 0.5469, 0.5897, 0.751], ["O", 0.0061, 0.5228, 0.0229], ["Ta", 0.6823, 0.1193, 0.5342], ["Ta", 0.1983, 0.2654, 0.5384], ["O", 0.5951, 0.9115, 0.2302], ["O", 0.3851, 0.0669, 0.3537], ["Ta", 0.7104, 0.6694, 0.3651], ["N", 0.5419, 0.2602, 0.1972], ["O", 0.086, 0.5732, 0.5866], ["Ta", 0.4242, 0.2048, 0.0678], ["O", 0.8293, 0.5467, 0.2497], ["O", 0.9846, 0.7637, 0.5024], ["O", 0.8185, 0.7853, 0.6774], ["O", 0.6561, 0.4874, 0.4015], ["O", 0.0638, 0.1836, 0.1506], ["O", 0.2018, 0.3972, 0.0635], ["Ta", 0.307, 0.9099, 0.3337], ["Ta", 0.9202, 0.6757, 0.6174], ["O", 0.6334, 0.447, 0.8296], ["O", 0.0068, 0.9756, 0.422], ["O", 0.7688, 0.046, 0.4211], ["O", 0.7967, 0.6205, 0.5033], ["N", 0.6813, 0.8325, 0.4187], ["O", 0.572, 0.1997, 0.4373], ["Ta", 0.7124, 0.2276, 0.1123], ["O", 0.4697, 0.4932, 0.1147], ["Ta", 0.5477, 0.8367, 0.5281], ["O", 0.1954, 0.5129, 0.8429], ["Hf", 0.4435, 0.6744, 0.1419], ["O", 0.1432, 0.161, 0.4301], ["Hf", 0.0341, 0.345, 0.0462], ["Ta", 0.0531, 0.4905, 0.756], ["Ta", 0.816, 0.0597, 0.8361], ["O", 0.9987, 0.65, 0.7667], ["O", 0.2915, 0.6304, 0.0645], ["Ta", 0.7676, 0.4397, 0.5565], ["O", 0.7323, 0.0691, 0.6935], ["O", 0.5699, 0.0002, 0.5571], ["Ta", 0.5937, 0.4357, 0.2436], ["Ta", 0.0852, 0.2223, 0.7797], ["Ta", 0.2932, 0.4944, 0.9751], ["Ta", 0.1518, 0.5578, 0.4367], ["O", 0.3953, 0.8632, 0.4714], ["O", 0.1976, 0.1561, 0.6758], ["O", 0.8768, 0.4952, 0.6688], ["O", 0.5834, 0.2502, 0.9816], ["O", 0.998, 0.3673, 0.8603], ["O", 0.4474, 0.546, 0.8971], ["N", 0.8554, 0.9074, 0.8761], ["O", 0.5949, 0.6216, 0.2377], ["O", 0.619, 0.5001, 0.6123], ["O", 0.3547, 0.2818, 0.4948], ["Ta", 0.957, 0.6099, 0.1506], ["Hf", 0.0182, 0.8188, 0.3349], ["O", 0.4573, 0.4085, 0.3446], ["O", 0.7791, 0.1433, 0.9716], ["Ta", 0.7498, 0.9365, 0.2847], ["O", 0.7423, 0.2792, 0.5766], ["N", 0.1024, 0.3529, 0.6621], ["O", 0.3279, 0.2282, 0.2004], ["O", 0.069, 0.9624, 0.004], ["O", 0.8674, 0.303, 0.1113], ["O", 0.9531, 0.1305, 0.7674], ["O", 0.9292, 0.9614, 0.222], ["O", 0.5455, 0.6729, 0.4546], ["O", 0.3736, 0.8062, 0.231], ["O", 0.1519, 0.3974, 0.434], ["O", 0.023, 0.4268, 0.214], ["O", 0.7563, 0.9017, 0.0972], ["O", 0.6767, 0.6747, 0.8679], ["O", 0.726, 0.3262, 0.2712], ["O", 0.1244, 0.2064, 0.9392], ["O", 0.0384, 0.7637, 0.1576], ["Ta", 0.5567, 0.4183, 0.9655], ["Ta", 0.8905, 0.3678, 0.2891], ["O", 0.9334, 0.2152, 0.3359], ["O", 0.6747, 0.4244, 0.0833], ["O", 0.0542, 0.6256, 0.3225], ["N", 0.5735, 0.7727, 0.6862], ["Ta", 0.701, 0.8114, 0.7957], ["O", 0.863, 0.697, 0.0501], ["Ta", 0.4352, 0.2228, 0.3428], ["Ta", 0.041, 0.0883, 0.3134], ["O", 0.5144, 0.0599, 0.0694], ["Hf", 0.4704, 0.5231, 0.4917], ["N", 0.1807, 0.0024, 0.2343], ["O", 0.7314, 0.0978, 0.2031], ["O", 0.186, 0.817, 0.3872], ["O", 0.8337, 0.7721, 0.2898], ["Ta", 0.1616, 0.0704, 0.0773], ["O", 0.3106, 0.585, 0.4265], ["O", 0.41, 0.554, 0.6488], ["O", 0.6325, 0.939, 0.8913], ["Ta", 0.5944, 0.9211, 0.0559], ["O", 0.3104, 0.0927, 0.0092]]}, "structure_after_r2scan": {"lattice_angstrom": [[11.934, -0.198, -0.049], [-0.198, 11.23, 0.238], [-0.049, 0.238, 11.183]], "sites_fractional": [["O", 0.8695, 0.4023, 0.4528], ["O", 0.5069, 0.7663, 0.0664], ["O", 0.3951, 0.3342, 0.9621], ["Hf", 0.9112, 0.8681, 0.0576], ["Hf", 0.5402, 0.5887, 0.7396], ["O", 0.027, 0.5365, 0.0282], ["Ta", 0.6733, 0.1116, 0.5304], ["Ta", 0.2052, 0.2834, 0.5331], ["O", 0.5941, 0.9337, 0.2405], ["O", 0.3752, 0.0597, 0.3744], ["Ta", 0.7119, 0.6625, 0.3568], ["N", 0.5387, 0.2555, 0.193], ["O", 0.1706, 0.602, 0.5915], ["Ta", 0.4276, 0.1904, 0.0652], ["O", 0.837, 0.546, 0.2543], ["O", 0.9761, 0.7288, 0.5076], ["O", 0.8166, 0.7877, 0.6872], ["O", 0.6534, 0.4722, 0.3981], ["O", 0.067, 0.1873, 0.1588], ["O", 0.2061, 0.3924, 0.0639], ["Ta", 0.2963, 0.9093, 0.3408], ["Ta", 0.8913, 0.6643, 0.6299], ["O", 0.6267, 0.4472, 0.8221], ["O", 0.0171, 0.9687, 0.4371], ["O", 0.7659, 0.0508, 0.4198], ["O", 0.7776, 0.6128, 0.5053], ["N", 0.6811, 0.8255, 0.4133], ["O", 0.5709, 0.1985, 0.432], ["Ta", 0.718, 0.2353, 0.0951], ["O", 0.4649, 0.493, 0.1086], ["Ta", 0.5415, 0.8266, 0.515], ["O", 0.234, 0.5374, 0.852], ["Hf", 0.4284, 0.6631, 0.1925], ["O", 0.135, 0.1855, 0.426], ["Hf", 0.0404, 0.3543, 0.0453], ["Ta", 0.1179, 0.5194, 0.7406], ["Ta", 0.8174, 0.072, 0.822], ["O", 0.005, 0.6317, 0.7475], ["O", 0.2958, 0.6256, 0.0919], ["Ta", 0.7491, 0.4273, 0.5601], ["O", 0.7215, 0.0363, 0.6917], ["O", 0.5604, 0.9916, 0.5437], ["Ta", 0.5955, 0.4222, 0.2383], ["Ta", 0.0808, 0.2393, 0.7762], ["Ta", 0.3132, 0.4946, 0.9977], ["Ta", 0.1908, 0.5999, 0.4244], ["O", 0.3896, 0.8412, 0.4732], ["O", 0.1906, 0.1725, 0.6783], ["O", 0.8383, 0.4939, 0.6776], ["O", 0.5798, 0.2453, 0.976], ["O", 0.0384, 0.3921, 0.8538], ["O", 0.4501, 0.5456, 0.888], ["N", 0.8478, 0.9214, 0.8825], ["O", 0.6002, 0.6098, 0.2321], ["O", 0.6006, 0.4842, 0.6055], ["O", 0.3597, 0.2811, 0.4962], ["Ta", 0.9674, 0.6101, 0.1566], ["Hf", 0.0157, 0.816, 0.347], ["O", 0.456, 0.4031, 0.3342], ["O", 0.7767, 0.1655, 0.9482], ["Ta", 0.7506, 0.9372, 0.287], ["O", 0.7236, 0.2629, 0.599], ["N", 0.1168, 0.3739, 0.6516], ["O", 0.3346, 0.2145, 0.2029], ["O", 0.0589, 0.964, 0.0108], ["O", 0.87, 0.3125, 0.1016], ["O", 0.9463, 0.1539, 0.7491], ["O", 0.9227, 0.9694, 0.2312], ["O", 0.5475, 0.665, 0.4392], ["O", 0.3645, 0.8289, 0.2274], ["O", 0.1908, 0.4316, 0.4354], ["O", 0.0188, 0.4247, 0.2197], ["O", 0.747, 0.885, 0.1101], ["O", 0.667, 0.6771, 0.8675], ["O", 0.728, 0.3213, 0.2617], ["O", 0.1078, 0.2024, 0.9407], ["O", 0.0319, 0.7735, 0.1683], ["Ta", 0.5515, 0.4177, 0.9596], ["Ta", 0.8851, 0.3651, 0.2902], ["O", 0.9269, 0.2088, 0.3359], ["O", 0.6696, 0.4291, 0.0759], ["O", 0.0634, 0.619, 0.3251], ["N", 0.575, 0.7713, 0.6768], ["Ta", 0.6922, 0.82, 0.7958], ["O", 0.8724, 0.6956, 0.0505], ["Ta", 0.4313, 0.2188, 0.3454], ["Ta", 0.0384, 0.0913, 0.3217], ["O", 0.4937, 0.0397, 0.0584], ["Hf", 0.4733, 0.5102, 0.4818], ["N", 0.1689, 0.9969, 0.2472], ["O", 0.7336, 0.0992, 0.1829], ["O", 0.1839, 0.7914, 0.4007], ["O", 0.8381, 0.7727, 0.3014], ["Ta", 0.1537, 0.0727, 0.0796], ["O", 0.3418, 0.6055, 0.3613], ["O", 0.4075, 0.5581, 0.6301], ["O", 0.6241, 0.9275, 0.9009], ["Ta", 0.5863, 0.9084, 0.0694], ["O", 0.295, 0.0975, 0.0096]]}, "run_times": ["r²SCAN and HSE06 on the channel's crystal in our DFT code (4 atoms): 11 s on 16 vCPUs (Intel Xeon).", "melt, quench and vibrations of the glass with PET-MAD, 6 runs (99 atoms): 874 to 940 s each on 4 vCPUs (Intel Xeon).", "r²SCAN relaxation of the glass in our DFT code, 6 runs (99 atoms): 133 to 1,050 s each on 16 vCPUs (AMD EPYC, Intel Xeon).", "levels of the glass in our DFT code, once with HSE06 and twice with dielectric-dependent PBE0, 6 runs (99 atoms): 275 to 479 s each on 16 vCPUs (AMD EPYC, Intel Xeon).", "melt and quench of the insulator on the channel with PET-MAD, 10 runs (275 atoms): 544 to 1,701 s each on 16 vCPUs (AMD EPYC, Intel Xeon).", "r²SCAN relaxation of the stack in our DFT code, 10 runs (365 atoms): 399 to 1,304 s each on 16 vCPUs (Intel Xeon)."]}